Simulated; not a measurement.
{"property": "XPS core-level shifts at a defect", "host": "wurtzite AlN", "formula": "AlN", "space_group": "P6_3mc", "defect": "Zn on a site of Al next to a vacancy of N", "symbol": "Zn_Al–v_N(+2)", "charge": 2, "series": ["Core-level shifts of Zn in wurtzite AlN", "Core-level shifts of the host's atoms around a guest on a site of Al next to a vacancy of N in wurtzite AlN"], "method": "Every value is calculated by DFT, and not measured, in the plane-wave PAW program VASP 6.6.1. The cell has 160 sites, on a lattice from r²SCAN in our DFT code, with one mean-value k-point, a cutoff of 410 eV, a finer grid for the density than usual and the PAW files Al_GW, N and Zn. The start is the lowest state of this charge in an earlier search of many sites, shapes and spins, in r²SCAN and HSE06. Its relaxation is in the meta-GGA r²SCAN, as a closed shell. That state's bonds, charges and core levels are used to choose at most three atoms, within 5.5 Å of the defect. On that structure, r²SCAN, the screened hybrid HSE06 and the GGA PBEsol give each one's binding energy as the difference of two total energies (ΔSCF), without and with a whole core hole. Its electron leaves the cell, the valence electrons relax, and the atoms and the other core electrons are held. The hole has no spin, and there is no spin–orbit coupling. Such an energy holds a constant of the PAW file, so only its shift is given, from a reference in the same supercell. Our own code aligns each cell with the perfect one by its far atoms' core levels, and takes out the potential of a charged defect's images, as Kumagai and Oba's point charges (Phys. Rev. B 89, 195205) in the crystal's calculated static permittivity. Bader charges are from critic2, with the smooth valence density summed in the whole density's basins, so they can differ from all-electron ones. The warm-ups start from neutral atoms' density, which in a charged cell draws a harmless warning from VASP's mixer (BRMIX).", "definitions": "A positive shift is to a higher binding energy. It's that between two peaks of one sample, with one Fermi level, in the limit of few defects. A defect that moves the Fermi level also moves all the peaks together, which isn't counted. A charged defect's own potential is counted, with no screening by free carriers or by a nearby defect of the other sign. The initial-state part is from the Kohn–Sham core level in the ground state, and the screening part is the rest, which is negative where the electrons screen the hole better than at the reference. The final state is the one that an SCF with a closed shell reached, and there are no satellites, widths or intensities. Few atoms lie beside a dilute defect, so a shift doesn't show that its peak could be seen. A small v is a vacancy.", "lab_check": "This method missed its lab check, whose mark was a mean miss of 25%. On 36 shifts of a host's atom with one or two known bonds changed, r²SCAN's mean miss was 0.63 eV, or 56% of the measured shifts' mean size (59% in HSE06 and 52% in PBEsol). Of the 34 that were measured at 0.3 eV or more, it gave 33 the right sign and 1 almost no shift, but it gave the smaller shift of Si–H in silicon the wrong sign. All are lines of O, C, Si, Ge or As, so no metal's line was checked, and none was measured at a lone defect in a bulk crystal. They are of the same bond at a surface, at an interface or in a film, where its strain, screening and charge differ. Our shift was too large in 13 of the 14 where our defect was charged (mostly O–H), and too small in 15 of the 22 where it was neutral. On 6 shifts between two forms of a guest, mostly in heavily doped or implanted samples, r²SCAN's mean miss was 2.55 eV (89%), with every sign right. Most of that miss is from two shifts in SiO₂ between forms of opposite charge, which it made about 2.5 times too large.", "known_error": "In our tests in r²SCAN, a cell about twice as large moved 35 shifts at 16 charged defects by a mean 0.02 eV (1.5% of their mean size) and at most 0.08, and 12 shifts at 6 neutral ones by a mean 0.04 eV (6%) and at most 0.15, at a deep defect in silicon. A cutoff of 600 eV with harder PAW files for the light elements moved 20 shifts by a mean 0.01 eV (0.7%). Like atoms' core levels in the perfect cells differ by up to 0.04 eV, and mostly by under 0.01, so a shift of under 0.1 eV means little. Searching 61 defects again, with three times the random moves, found a lower state at 7 of their 183 stable charges (4%).", "notes": ["In our tests on a few gas molecules, the frozen core of this PAW file for Al put two Al 2p shifts a mean 0.15 eV (12%) off all-electron ΔSCF's in PySCF."], "lines": [{"line": "Zn 2p", "atom": "Zn1", "which": "the defect's own Zn", "neighbours_in_r²SCAN": "3 N at 1.93 to 1.94 Å", "Bader_charge_in_r²SCAN_e": 0.97, "against": "the line of Zn_Al(-1) in the same crystal", "shift_eV": {"r²SCAN": 2.3, "HSE06": 2.32, "PBEsol": 2.19}, "agreement_between_methods": "The three methods agree on the sign. They span 0.13 eV, or 6% of their mean size.", "parts_in_r²SCAN_eV": {"initial_state": 2.47, "screening": -0.17}, "alignment_and_images_included_in_r²SCAN_eV": 1.14, "reference_sites_in_r²SCAN": [{"neighbours": "4 N at 2.02 to 2.03 Å", "Bader_charge_e": 1.08}]}, {"line": "N 1s", "atom": "N2", "which": "the N whose bonds the defect changes most, or one of several such, which is on or near a site of its own, 1.9 Å from the nearest part of the defect", "neighbours_in_r²SCAN": "3 Al at 1.85 to 1.88 Å and 1 Zn at 1.93 Å", "Bader_charge_in_r²SCAN_e": -2.19, "against": "the line of N in the perfect crystal", "shift_eV": {"r²SCAN": 0.47, "HSE06": 0.46, "PBEsol": 0.5}, "agreement_between_methods": "The three methods agree on the sign. They span 0.04 eV, or 8% of their mean size.", "parts_in_r²SCAN_eV": {"initial_state": 0.66, "screening": -0.19}, "alignment_and_images_included_in_r²SCAN_eV": 0.68, "reference_sites_in_r²SCAN": [{"neighbours": "4 Al at 1.89 to 1.90 Å", "Bader_charge_e": -2.41}]}, {"line": "Al 2p", "atom": "Al7", "which": "the Al whose bonds the defect changes most, or one of several such, which is on or near a site of its own, 2.6 Å from the nearest part of the defect", "neighbours_in_r²SCAN": "4 N at 1.82 to 2.22 Å and 1 Al at 2.64 Å", "Bader_charge_in_r²SCAN_e": 2.38, "against": "the line of Al in the perfect crystal", "shift_eV": {"r²SCAN": 1.39, "HSE06": 1.44, "PBEsol": 1.35}, "agreement_between_methods": "The three methods agree on the sign. They span 0.09 eV, or 6% of their mean size.", "parts_in_r²SCAN_eV": {"initial_state": 1.38, "screening": 0.01}, "alignment_and_images_included_in_r²SCAN_eV": 0.67, "reference_sites_in_r²SCAN": [{"neighbours": "4 N at 1.89 to 1.90 Å", "Bader_charge_e": 2.41}]}], "structure_in_r²SCAN": {"shape": "One Zn lies 0.32 Å from a 4-fold site of Al, with 3 N at 1.93 to 1.94 Å. A 4-fold site of N is empty, 2.21 Å from the Zn. Of the host's other atoms, these have drawn together: Al–N from 3.08 to 2.22 Å.", "largest_force_eV_per_Å": 0.02, "triplet_above_the_closed_shell_at_this_structure_and_k_point_eV": 2.26, "nearest_and_most_shifted_atoms": {"columns": "atom, x, y and z (Å from the defect's middle), Bader charge (e), and initial-state shift (eV; Al 2p, N 1s and Zn 2p) from its own site in the perfect crystal, or for one of the defect's own atoms from its reference", "rows": ["Zn1 -0.904 0.527 0.348 +0.97 +2.47", "N2 -0.632 2.279 -0.401 -2.19 +0.66", "N3 -2.283 -0.594 -0.402 -2.20 +0.67", "N4 -0.631 0.362 2.264 -2.20 +0.81", "Al5 2.781 0.578 0.372 +2.34 +1.74", "Al6 0.890 -2.707 0.371 +2.34 +1.75", "Al7 0.890 -0.519 -2.956 +2.38 +1.38", "Al8 -3.768 0.361 0.233 +2.41 +0.53", "Al9 -2.205 3.090 0.236 +2.41 +0.51", "Al10 -0.643 2.176 2.761 +2.42 +0.52", "Al11 -2.205 -0.532 2.759 +2.42 +0.54", "N12 0.907 -2.320 2.144 -2.41 +1.35", "N13 2.459 0.369 2.145 -2.41 +1.34", "Al14 -0.649 2.187 -2.259 +2.42 +0.52", "N15 4.010 -0.529 -0.363 -2.41 +1.29", "N16 2.475 0.387 -2.868 -2.41 +1.10", "N17 2.462 -3.218 -0.365 -2.41 +1.31", "N18 0.900 -0.525 -5.176 -2.45 +1.54"]}, "references": {"Zn_Al(-1)": "One Zn lies on a 4-fold site of Al, with 4 N at 2.02 to 2.03 Å."}, "primitive_cell_Å": ["3.1071 0.0000 0.0000", "-1.5536 2.6908 0.0000", "0.0000 0.0000 4.9789"], "supercell_matrix": [[-4, 0, 0], [1, -2, 2], [2, 5, 0]], "nearest_image_Å": 12.4}, "run_times": ["r²SCAN relaxation in VASP, with core levels and a triplet's single point, 2 runs (159 to 160 atoms): 300 to 863 s each on 16 vCPUs (AMD EPYC, Intel Xeon).", "r²SCAN relaxation of the perfect cell in VASP, with core levels (160 atoms): 212 s on 16 vCPUs (AMD EPYC).", "r²SCAN single point in VASP, and its Bader charges in critic2, 3 runs (159 to 160 atoms): 268 to 374 s each on 16 vCPUs (AMD EPYC).", "r²SCAN single points without a core hole and with each, in VASP, from a semilocal warm-up, 4 runs (159 to 160 atoms): 349 to 600 s each on 16 vCPUs (AMD EPYC, Intel Xeon).", "HSE06 single point without a core hole, in VASP, from a semilocal warm-up, 3 runs (159 to 160 atoms): 373 to 705 s each on 16 vCPUs (AMD EPYC, Intel Xeon).", "HSE06 single point with a core hole, in VASP, from a semilocal warm-up, 6 runs (159 to 160 atoms): 332 to 592 s each on 16 vCPUs (AMD EPYC, Intel Xeon).", "PBEsol single points without a core hole and with each, in VASP, from a semilocal warm-up, 4 runs (159 to 160 atoms): 110 to 355 s each on 16 vCPUs (AMD EPYC).", "PBEsol single point without a core hole, in VASP, from a semilocal warm-up (160 atoms): 184 s on 16 vCPUs (AMD EPYC)."]}